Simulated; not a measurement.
{"fragment": "cyclo[CCHCHCHCH]", "formula": "C5H4", "covered_by": "Si*, 25 in the cell, or 15.8 a nm²", "face": "PtSi(011)", "about": "Part of a network of reactions for the thermal atomic layer deposition of PtSi on itself. The slab was cut from the crystal at rev-vdW-DF2's lattice (a = 5.657, b = 3.626, c = 5.967 Å), and is 8.2 Å thick, with its lowest 50% of atoms held and Si outermost. In rev-vdW-DF2 it had the lowest surface energy of 37 endings of 9 low-index faces that aren't polar, each in its smallest cell, at chemical potentials midway between those of the film's equilibria with its two neighbouring solids. In rev-vdW-DF2's tests of this slab with Cl, CO and an adatom, a finer k-mesh than the energies' moved an energy of adsorption by up to 0.02 eV (1.4%), and more held layers by 0.11 eV (9.7%), where the percentages are of those energies' mean size.", "method": "Plane-wave PAW DFT in our DFT code. rev-vdW-DF2 made the structures and vibrations, from starts that learned potentials proposed, and r²SCAN+rVV10, optB88-vdW and RPBE are single points on those structures. optB88-vdW is close kin to rev-vdW-DF2, so their agreement shows little. RPBE has no dispersion, so it binds large fragments too weakly, to the slab and to each other. A star marks what is adsorbed. Energies are electronic, with no zero-point energy unless they say so. PET-MAD ran with D3 dispersion. The slab is Pt48Si48, with its lowest 48 atoms held, in a cell of 1.58 nm² by 27.5 Å, with a dipole correction. Its k-mesh is 2×2 shifted for structures and 2×2 shifted for energies, which are extrapolated from a Gaussian smearing of 0.2 eV. Each energy had a search for lower electronic states. rev-vdW-DF2's also tested for a magnet, and the other methods have spin only where it found one. In a bond or a structure the slab's atoms are marked (s) and the layer's (l), and z is from the slab's highest atom under the layer alone. Atoms count as bonded within 1.22 times the sum of their covalent radii plus 0.1 Å, and hollows of different stacking aren't told apart. Wavenumbers are with the slab held still, so by the reduced mass the stretch of a bond to one of its atoms is too low, by up to about half where that atom is much the lighter. The layer is held still too, so the stretch of a heavy atom's bond to one of its light atoms can be several times too low. The layer serves as the surface. Its atoms stay near their places in the lowest arrangement found in which all touch the slab, and none of the slab's moves by over about 1.8 Å. Each energy is taken against that layer alone. Whatever the equation names is added to the whole layer. Whether such a layer would form, or last at a process's temperature, isn't tested here.", "the_layer_alone_in_rev-vdW-DF2": {"copies_by_their_bonds": {"Si to 1 Pt and 1 Si": 13, "Si to 1 Si": 7, "Si to 1 Pt and 2 Si": 2, "Si to 2 Pt and 1 Si": 2, "no bond to the slab": 1}, "contacts_of_bonding_length_between_copies": {"Si–Si": 39}, "it_rebuilds_the_face": "It moves atoms of the slab by up to about 0.8 Å."}, "known_errors": ["Against 9 binding energies of H, O and small molecules on Ru, Rh and Ir, derived from measurements, the mean absolute error was 0.33 eV (29% of the mean size) in rev-vdW-DF2, 0.49 (43%) in r²SCAN+rVV10, 0.33 (29%) in optB88-vdW and 0.29 (25%) in RPBE. In rev-vdW-DF2, all of them were too strong. RPBE's error is mostly that of NH₃ and two alkanes, which it binds too weakly or not at all. In rev-vdW-DF2, 7 differences between them of over 0.2 eV (0.61 on average) were 25% off, and 100% had the right sign. So rev-vdW-DF2 missed our pass mark (0.2 eV and 25%, with differences under 50% off and 85% right in sign). Trends between faces are barely tested. No measured case had a halogen, a precursor or a large ligand, or was on Mo or a compound.", "That check is of clean faces. Among spectators only two values were checked, water's binding among O on Ru and CO's barrier to burning among O on Rh (with 0.44 of a layer, against the measured 0.5), and the mean absolute error was 0.18 eV (20% of the mean size) in rev-vdW-DF2, 0.33 (37%) in r²SCAN+rVV10, 0.18 (21%) in optB88-vdW and 0.27 (30%) in RPBE. These are too few for a pass.", "A lower arrangement may exist. A fragment that is no step's reactant has seldom had such a start.", "Of 161 random states and tops on covered faces, a search twice as long from another seed found one lower by over 0.1 eV for 29 (18%), by 1.12 eV at most, and only a higher one for 25. It found one for 1 of the 2 that had none.", "In 14 random cases with no spin in the narrower cells, VASP's r²SCAN+rVV10 gave the saddles' heights over their two ends within 0.008 eV of this program's on average (1.0% of their mean size), and 0.04 eV at worst."], "search": "The learned potential PET-MAD relaxed 112 starts, and then 96 changes to the lowest. Another learned potential relaxed the lowest again, with more starts. DFT relaxed 4 of the proposed structures.", "reaction": "5 CH4(g) → cyclo[CCHCHCHCH]* + 8 H2(g)", "its_energy_eV": {"covered": {"rev-vdW-DF2": 5.21, "r²SCAN+rVV10": 5.85, "optB88-vdW": 4.99, "RPBE": 6.57, "range": "1.58 eV, 28% of their mean size (0.86 eV without RPBE)", "signs": "agree"}, "clean": {"rev-vdW-DF2": 5.34, "r²SCAN+rVV10": 5.89, "optB88-vdW": 5.28, "RPBE": 6.54}}, "rise_from_the_clean_face_eV": {"rev-vdW-DF2": -0.13, "r²SCAN+rVV10": -0.04, "optB88-vdW": -0.3, "RPBE": 0.02, "range": "0.32 eV, 261% of their mean size (0.26 eV without RPBE)", "signs": "too near zero to tell"}, "in_rev-vdW-DF2": {"bonded": "C to 1 Si (×2)", "bonded_on_the_clean_face": "C to 1 Si (×2)", "bonds_to_the_slab_Å": {"C1–Si(l)": [1.85], "C2–Si(l)": [1.96]}, "own_bonds_Å": {"C1–C2": 1.5, "C2–H3": 1.1, "C2–C4": 1.48, "C4–H5": 1.09, "C4–C6": 1.37, "C6–H7": 1.09, "C1–C8": 1.38, "C6–C8": 1.44, "C8–H9": 1.09}, "bader_charge_e": -1.29, "bader_charges_e": {"C1": -0.78, "C2": -0.57, "H3": 0.06, "C4": -0.05, "H5": 0.04, "C6": -0.03, "H7": 0.04, "C8": -0.04, "H9": 0.03}, "work_function_eV": {"the_layer_alone": 4.58, "with_it": 4.31}, "structure_Å": "C1 0.00 0.00 3.58; C2 0.86 -1.19 3.90; H3 0.35 -2.17 3.96; C4 1.64 -0.79 5.09; H5 2.34 -1.45 5.60; C6 1.34 0.50 5.41; H7 1.78 1.08 6.22; C8 0.35 0.99 4.49; H9 -0.04 2.01 4.49; Si(l) -0.98 0.42 2.06; Si(l) 2.04 -1.37 2.36"}, "doubts": ["Some of these results are doubtful; see the notes after them."], "notes_on_the_results": {"doubts": ["cyclo[CCHCHCHCH]* moves an atom of the slab or the layer by 1.38 Å, so it doesn't simply lie on the face as that was cut."]}, "run_times": ["a search for a fragment's layers with the learned potential PET-MAD (124 atoms): 2,722 s on 16 vCPUs (AMD EPYC).", "anneals by molecular dynamics, and relaxations with a learned potential, and not DFT (121 atoms): 119 s on one shared H100.", "relaxations with a learned potential, and not DFT, 2 runs (121 to 130 atoms): 1 to 28 s each on one shared H100.", "rev-vdW-DF2 relaxation of a slab in our DFT code, 9 runs (121 to 130 atoms): 138 to 416 s each on 16 vCPUs (AMD EPYC, Intel Xeon).", "rev-vdW-DF2 single point on a slab in our DFT code, with a search for lower electronic states, 4 runs (121 to 130 atoms): 43 to 533 s each on 16 vCPUs (AMD EPYC, Intel Xeon).", "a search for a fragment's poses with the learned potential PET-MAD (130 atoms): 1,355 s on 16 vCPUs (AMD EPYC).", "r²SCAN+rVV10 single point on a slab in our DFT code, with a search for lower electronic states, 2 runs (121 to 130 atoms): 226 to 398 s each on 16 vCPUs (AMD EPYC, Intel Xeon).", "optB88-vdW single point on a slab in our DFT code, with a search for lower electronic states, 2 runs (121 to 130 atoms): 41 to 48 s each on 16 vCPUs (AMD EPYC).", "RPBE single point on a slab in our DFT code, with a search for lower electronic states, 2 runs (121 to 130 atoms): 62 to 73 s each on 16 vCPUs (Intel Xeon).", "rev-vdW-DF2 force constants of an adsorbate by finite differences in our DFT code, 2 runs (130 atoms): 1,011 to 1,474 s each on 16 vCPUs (Intel Xeon)."]}